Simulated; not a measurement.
{"formula": "La16Al13", "space_group": "P-62m", "property": "electron–phonon coupling and superconductivity", "method": {"name": "An attempt at harmonic phonons and their coupling to the electrons by linear response in r²SCAN, without spin–orbit coupling, and then at the isotropic Eliashberg equations, with an assumed μ* of 0.13, the conventional value (arXiv:cond-mat/9604124), which we take at the phonons' root mean square energy", "program": "dft", "known_error": "In our tests on 39 superconductors it gave 0.3 to 5.5 times the measured transition temperature, and typically 1.3 times, on 20 its λ was typically 1.5 times the value inferred from experiment, and a few metals that hardly superconduct, or don't, got transitions of up to 12 K."}, "caution": "Some of these results are doubtful; see the notes after them.", "values": {"electron_phonon_coupling_lambda": null, "superconducting_temperature_K": null}, "structure": {"cell": {"a": 9.184, "c": 11.231}, "sites": [["La", "3f", 0.263, 0, 0], ["La", "3g", 0.7712, 0, 0.5], ["La", "4h", "1/3", "2/3", 0.3364], ["La", "6i", 0.6116, 0, 0.1643], ["Al", "2c", "1/3", "2/3", 0], ["Al", "2e", 0, 0, 0.2371], ["Al", "3g", 0.4206, 0, 0.5], ["Al", "6i", 0.2849, 0, 0.2907]], "relaxed_in": "r²SCAN", "starting_structure": "a measured one from the Crystallography Open Database"}, "ground_state": {"method": "r²SCAN", "program": "dft", "energy_above_hull_meV_per_atom": 5, "magnetic_order": "ferrimagnetic", "kind_of_order_is_decided_in_this_method": false}, "notes_on_the_results": {"notes": ["No value is given. The ground state has moments, which a run in PBEsol didn't keep, and this calculation is of the crystal without them.", "It is a semimetal or a poor metal, with a plasma energy of 1.1 eV in r²SCAN, whose few carriers depend too much on the functional and the mesh. The run's numbers follow all the same. They may be far off.", "The DFT code relaxed the crystal again in r²SCAN, where its volume is 0.4% smaller. Linear response gave its harmonic phonons and their coupling to the electrons, on a mesh that stands for a supercell 11 Å wide. The electrons' smearing of 0.4 eV, with which the phonons were calculated, can hide a weak charge-density wave. For the sums over the Fermi surface, the phonons and their coupling were interpolated onto a much denser mesh.", "Coupling: λ = 0.41, with 0.49 states per eV per atom at r²SCAN's Fermi level. The density of states is averaged over much less than 0.1 eV, and a mean over that range differs from it. The phonons that couple have a logarithmic mean of 9.7 meV and a root mean square of 13.2 meV, so λ⟨ω²⟩ = 71 meV². That product goes inversely as the mass of the atoms that move, so it weighs light atoms most, and compares the strength of scattering only between crystals of like masses. The highest phonon is 40.3 meV.", "Phonons under 9.1 meV give half of λ. By wavevector, the 40% of the zone that couples most strongly gives half. The three lowest of the 87 branches give 7%. By the atoms that move, La gives 0.33 and Al gives 0.08.", "Transition: the isotropic Eliashberg equations give 0.20 K with an assumed repulsion of μ* = 0.13 at the phonons' root mean square energy, 0.46 K with 0.10 and none down to 0.1 K with 0.16. McMillan's formula gives 0.23 K, and Allen and Dynes's 0.23 K.", "The anisotropic equations, which let the gap vary over the Fermi surface as it can in a clean crystal, and follow the density of states away from the Fermi level, give 0.20 K. At a quarter of that temperature, the middle 90% of the states at the Fermi level have gaps of 0.026 to 0.035 meV, a spread of 30% of their mean. With a transition under 1 K, that spread is unsure, and isn't among the values.", "The coupling makes the electrons 1 + λ = 1.41 times as heavy, and with that their heat capacity over the temperature is γ = 47.43 mJ/(mol K²) per formula unit. The bands alone give a plasma energy of E = 1.1 eV and a Fermi speed of v = 0.17 × 10⁶ m/s, in the mean over directions. Without defects, the London penetration depth is then ħc√(1 + λ)/E = 209 nm. Mitrović's fit gives a superconducting gap of Δ = 0.0306 meV for the isotropic transition, and so a coherence length of ħv/(πΔ(1 + λ)) = 807 nm.", "With an eighth of the points on the mesh for the Fermi surface, λ comes out 2% higher, and the transition within 0.1 K. The full mesh's density of states is within 3% of the converged one. The phonons' own mesh wasn't refined. At q = (0, 0, 0.5) and q = (0.5, 0, 0.5) in the reciprocal axes of the cell that is given, where a distortion would double the primitive cell, the phonons are merely interpolated, so an instability there could be missed.", "The remaining notes are on the crystal's structure and ground state.", "The magnetic order is undecided, since the lowest states are too close to rank with confidence. DFT often gives a metal weak moments that the real one lacks, so this one's may not be real."]}, "run_times": {"this_property": ["r²SCAN single point (29 atoms, 18 k-points): 34 s on 4 vCPUs (Intel Xeon).", "r²SCAN single point (29 atoms, 180 k-points): 17 s on 16 vCPUs (AMD EPYC).", "r²SCAN relaxation (29 atoms, 4×4×4 k-mesh, 4 steps): 14 s on 16 vCPUs (AMD EPYC).", "r²SCAN DFPT electron–phonon coupling with its ground state, Boltzmann resistivity and Eliashberg equations (29 atoms, 108 k-points, 4-point q-mesh, 2,048-point fine k- and q-mesh): 98 min on 60 vCPUs (Intel Xeon).", "Together these used 99 vCPU-hours."]}}